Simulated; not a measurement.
{"material": "NbGa₃ on Si(001)", "family": "metallic compounds on silicon and germanium", "design": {"semiconductor": "Si", "face": "(001)", "contact": "NbGa3"}, "name": "NbGa₃ on Si(001)", "semiconductor": "Si", "semiconductor_face": "(001)", "contact": "NbGa3", "contact_structure": "relaxed from COD 8107412", "contact_space_group": "I4/mmm", "spin": "none, so any magnetic order is left out", "terminating_element": null, "segregated_element": null, "method": "Periodic cells of alternating semiconductor and contact, each with two interfaces and its own orientation of the contact, which takes the strain. The learned potential PET-MAD chose each cell's endings and arrangement. Our DFT code then relaxed all but the semiconductor's middle in r²SCAN (PAW, 480 eV). A barrier joins r²SCAN's Fermi level to the bulk's HSE06 band edges through the electrostatic potential in that middle, with spin–orbit coupling in the valence edge. It and the interface energy are means of the cell's two interfaces. The interface energy is against the bulk semiconductor and the strained contact, whose strain energy is the learned potential's, at the chemical potentials given, which are in the middle of any range that is left free, and against the pure element for any added atoms. That with no reservoir has each cell at the potentials that favour it least, of those that the two crystals allow. A relaxation has settled once its forces are under 0.12 eV/Å and the next step promises under 0.03 eV, or once they are under 0.35 eV/Å and two steps have gained under 0.03 eV.", "check_against_measurements": {"summary": "This method failed its comparison with measurements on such contacts. Against published barriers of 12 compound contacts on Si and Ge, half of them sputtered nitrides and most with one reading, it was 0.30 eV off (root mean square). The difference between two contacts was 0.36 eV off, which is worse than the 0.26 eV of predicting none, and had the right sign in only 7 of 18 pairs that differ by 0.2 eV or more. Three of the nitrides, including the worst miss, had an amorphous layer at the interface, which the calculation lacks, but it fails without them too. SiGe and interface energies are unchecked. So these values are this method's, and aren't known to be a real contact's.", "properties": {}}, "notes": ["with one cell, the barrier is that of the arrangement found, and another search could give a different one", "every interface is clean and at 0 K; the search lets the outer 3 to 4 Å of each crystal mix, which for a reactive metal can take up most or all of the contact, as that may be only 11 Å thick", "the search is short and can miss the lowest arrangement, and the barriers have no image lowering or band bending", "the k-mesh is shifted to leave out the zone's centre, so states at a band's very edge aren't sampled; a negative barrier means that the Fermi level lies in the band, and its size is rough", "VASP supplied the band edges' small steps from the k-mesh to the true extrema, and the spin–orbit shift"], "electron_barrier_eV": 0.37, "hole_barrier_eV": 0.75, "hse06_band_gap_eV": 1.12, "interface_energy_J_per_m2": 0.94, "interface_energy_with_no_reservoir_J_per_m2": 1.47, "values_are": "means over the cells", "cells_without_a_result": 0, "barrier_standard_error_eV": 0.19, "barrier_standard_error_is": "from the difference between a cell's two interfaces", "chemical_potentials_against_the_elements_eV": {"Si": 0.0, "Nb": -0.69, "Ga": -0.23}, "cells": [{"contact_face": "(001)", "contact_strains_percent": [1.5, 1.5], "area_angstrom2": 59.2, "formula": "Ga40Nb19Si64", "electron_barrier_eV": 0.37, "hole_barrier_eV": 0.75, "interface_energy_J_per_m2": 0.94, "rough_electron_barriers_at_the_semiconductors_upper_and_lower_faces_from_the_field_in_its_middle_eV": [0.18, 0.56], "depth_of_the_deepest_atom_whose_bonding_differs_from_the_bulks_angstrom": 4.1, "k_mesh": [4, 4, 1], "largest_force_eV_per_angstrom": 0.11, "relaxation_settled": true, "thickest_mixed_layer_angstrom": 0.4, "contact_atoms": 59, "contact_atoms_over_3.6_angstrom_from_the_semiconductors": 40, "structure_from_the_learned_potential": {"lattice_angstrom": [[7.693, 0.0, 0.0], [0.0, 7.693, 0.0], [1.833, -3.852, 37.785]], "species": ["Ga", "Ga", "Ga", "Ga", "Ga", "Ga", "Ga", "Ga", "Nb", "Nb", "Nb", "Nb", "Ga", "Ga", "Ga", "Ga", "Si", "Si", "Si", "Si", "Nb", "Nb", "Si", "Si", "Si", "Si", "Si", "Si", "Si", "Si", "Si", "Si", "Si", "Si", "Si", "Si", "Si", "Si", "Si", "Si", "Si", "Si", "Si", "Si", "Si", "Si", "Si", "Si", "Si", "Si", "Si", "Si", "Si", "Si", "Si", "Si", "Si", "Si", "Si", "Si", "Si", "Si", "Si", "Si", "Si", "Si", "Si", "Si", "Si", "Si", "Si", "Si", "Si", "Si", "Si", "Si", "Si", "Si", "Nb", "Si", "Si", "Si", "Si", "Ga", "Ga", "Ga", "Ga", "Nb", "Nb", "Nb", "Nb", "Ga", "Ga", "Ga", "Ga", "Ga", "Ga", "Ga", "Ga", "Nb", "Nb", "Nb", "Nb", "Ga", "Ga", "Ga", "Ga", "Ga", "Ga", "Ga", "Ga", "Ga", "Ga", "Ga", "Ga", "Nb", "Nb", "Nb", "Nb", "Ga", "Ga", "Ga", "Ga"], "cartesian_positions_angstrom": [[3.94, 1.929, -14.623], [0.065, 1.93, -14.618], [5.85, 7.68, -14.615], [5.85, 3.873, -14.614], [3.914, 5.777, -14.61], [0.09, 5.776, -14.603], [2.002, 0.01, -14.572], [2.002, 3.848, -14.572], [3.917, 7.672, -12.453], [3.918, 3.883, -12.452], [0.089, 7.673, -12.435], [0.089, 3.879, -12.435], [5.864, 1.929, -12.418], [1.962, 1.93, -12.338], [5.853, 5.777, -12.319], [2.002, 5.776, -12.122], [3.774, 1.929, -10.616], [0.196, 1.931, -10.458], [3.946, 5.773, -10.37], [0.046, 5.773, -10.364], [5.86, 3.573, -10.223], [5.863, 0.285, -10.223], [1.989, 5.77, -8.939], [5.825, 5.772, -8.825], [2.099, 1.924, -8.838], [4.848, 1.928, -8.496], [1.939, 7.667, -7.543], [1.938, 3.874, -7.544], [5.767, 0.006, -7.451], [5.765, 3.847, -7.447], [3.818, 3.87, -6.118], [3.82, -0.023, -6.119], [0.035, 3.84, -6.138], [0.035, 0.007, -6.139], [3.846, 5.77, -4.76], [3.846, 1.923, -4.76], [0.0, 5.77, -4.76], [0.0, 1.923, -4.76], [5.77, 1.923, -3.4], [5.77, 5.77, -3.4], [1.923, 1.923, -3.4], [1.923, 5.77, -3.4], [5.77, 3.846, -2.04], [5.77, 7.693, -2.04], [1.923, 3.846, -2.04], [1.923, 7.693, -2.04], [0.0, 0.0, -0.68], [0.0, 3.846, -0.68], [3.846, 0.0, -0.68], [3.846, 3.846, -0.68], [0.0, 1.923, 0.68], [0.0, 5.77, 0.68], [3.846, 1.923, 0.68], [3.846, 5.77, 0.68], [1.923, 5.77, 2.04], [1.923, 1.923, 2.04], [5.77, 5.77, 2.04], [5.77, 1.923, 2.04], [1.923, 7.693, 3.4], [1.923, 3.846, 3.4], [5.77, 7.693, 3.4], [5.77, 3.846, 3.4], [3.846, 3.846, 4.76], [3.846, 0.0, 4.76], [0.0, 3.846, 4.76], [0.0, 0.0, 4.76], [3.871, 5.769, 6.142], [3.894, 1.923, 6.109], [7.665, 5.769, 6.142], [7.64, 1.923, 6.109], [1.921, 1.921, 7.382], [1.921, 5.766, 7.469], [5.766, 1.917, 7.539], [5.768, 5.763, 7.547], [1.926, 0.114, 8.819], [1.923, 3.725, 8.822], [5.767, 7.691, 8.893], [5.767, 3.834, 8.895], [1.912, 5.769, 10.205], [7.664, 0.084, 10.344], [3.869, 0.081, 10.344], [7.666, 3.76, 10.345], [3.865, 3.759, 10.346], [5.765, 7.667, 12.124], [5.766, 3.864, 12.124], [1.919, 3.784, 12.212], [1.92, 0.056, 12.213], [3.817, 5.768, 12.332], [0.016, 5.77, 12.334], [7.673, 1.918, 12.358], [3.857, 1.919, 12.36], [5.759, 5.769, 14.439], [5.761, 1.925, 14.464], [1.913, 5.772, 14.484], [7.684, 3.844, 14.496], [3.834, 3.844, 14.497], [3.837, 0.001, 14.498], [7.682, 0.001, 14.498], [1.914, 1.921, 14.517], [5.76, 3.85, 16.684], [5.76, 7.692, 16.685], [1.914, 3.852, 16.691], [1.914, 7.69, 16.692], [7.684, 1.924, 16.645], [7.684, 5.77, 16.631], [3.84, 1.924, 16.647], [3.841, 5.77, 16.633], [5.757, 1.924, 18.838], [5.757, 5.77, 18.835], [1.911, 1.924, 18.842], [1.912, 5.77, 18.839], [7.68, 3.85, 18.835], [7.68, 7.693, 18.835], [3.835, 3.85, 18.84], [3.835, 7.693, 18.84], [3.836, 5.772, 21.004], [3.836, 1.925, 20.997], [7.683, 5.771, 20.995], [7.682, 1.925, 20.995], [5.761, 3.846, 21.032], [5.761, 7.696, 21.032], [1.916, 3.846, 21.036], [1.915, 7.696, 21.036]]}, "structure_relaxed_in_r2scan": {"lattice_angstrom": [[7.693, 0.0, 0.0], [0.0, 7.693, 0.0], [1.826, -3.852, 37.862]], "species": ["Ga", "Ga", "Ga", "Ga", "Ga", "Ga", "Ga", "Ga", "Nb", "Nb", "Nb", "Nb", "Ga", "Ga", "Ga", "Ga", "Si", "Si", "Si", "Si", "Nb", "Nb", "Si", "Si", "Si", "Si", "Si", "Si", "Si", "Si", "Si", "Si", "Si", "Si", "Si", "Si", "Si", "Si", "Si", "Si", "Si", "Si", "Si", "Si", "Si", "Si", "Si", "Si", "Si", "Si", "Si", "Si", "Si", "Si", "Si", "Si", "Si", "Si", "Si", "Si", "Si", "Si", "Si", "Si", "Si", "Si", "Si", "Si", "Si", "Si", "Si", "Si", "Si", "Si", "Si", "Si", "Si", "Si", "Nb", "Si", "Si", "Si", "Si", "Ga", "Ga", "Ga", "Ga", "Nb", "Nb", "Nb", "Nb", "Ga", "Ga", "Ga", "Ga", "Ga", "Ga", "Ga", "Ga", "Nb", "Nb", "Nb", "Nb", "Ga", "Ga", "Ga", "Ga", "Ga", "Ga", "Ga", "Ga", "Ga", "Ga", "Ga", "Ga", "Nb", "Nb", "Nb", "Nb", "Ga", "Ga", "Ga", "Ga"], "cartesian_positions_angstrom": [[3.941, 1.928, -14.668], [0.087, 1.928, -14.674], [5.863, 7.679, -14.637], [5.863, 3.871, -14.637], [3.902, 5.775, -14.64], [0.112, 5.775, -14.646], [1.998, 0.018, -14.62], [1.998, 3.84, -14.621], [3.951, 7.683, -12.453], [3.951, 3.867, -12.453], [0.086, 7.682, -12.476], [0.086, 3.868, -12.476], [5.875, 1.928, -12.398], [1.984, 1.929, -12.327], [5.859, 5.775, -12.283], [2.015, 5.776, -12.242], [3.82, 1.928, -10.6], [0.198, 1.928, -10.476], [3.931, 5.774, -10.417], [0.056, 5.775, -10.41], [5.863, 3.599, -10.194], [5.863, 0.256, -10.193], [1.982, 5.772, -8.952], [5.858, 5.773, -8.834], [2.113, 1.926, -8.848], [4.817, 1.926, -8.469], [1.936, 7.671, -7.539], [1.936, 3.873, -7.539], [5.75, -0.025, -7.438], [5.749, 3.877, -7.438], [3.81, 3.874, -6.109], [3.811, -0.026, -6.11], [0.024, 3.841, -6.139], [0.025, 0.005, -6.139], [3.846, 5.77, -4.76], [3.846, 1.923, -4.76], [0.0, 5.77, -4.76], [0.0, 1.923, -4.76], [5.77, 1.923, -3.4], [5.77, 5.77, -3.4], [1.923, 1.923, -3.4], [1.923, 5.77, -3.4], [5.77, 3.846, -2.04], [5.77, 7.693, -2.04], [1.923, 3.846, -2.04], [1.923, 7.693, -2.04], [0.0, 0.0, -0.68], [0.0, 3.846, -0.68], [3.846, 0.0, -0.68], [3.846, 3.846, -0.68], [0.0, 1.923, 0.68], [0.0, 5.77, 0.68], [3.846, 1.923, 0.68], [3.846, 5.77, 0.68], [1.923, 5.77, 2.04], [1.923, 1.923, 2.04], [5.77, 5.77, 2.04], [5.77, 1.923, 2.04], [1.923, 7.693, 3.4], [1.923, 3.846, 3.4], [5.77, 7.693, 3.4], [5.77, 3.846, 3.4], [3.846, 3.846, 4.76], [3.846, 0.0, 4.76], [0.0, 3.846, 4.76], [0.0, 0.0, 4.76], [3.872, 5.77, 6.135], [3.897, 1.923, 6.111], [7.665, 5.769, 6.135], [7.639, 1.923, 6.111], [1.921, 1.922, 7.386], [1.922, 5.768, 7.45], [5.768, 1.921, 7.54], [5.768, 5.768, 7.54], [1.922, 0.109, 8.817], [1.921, 3.734, 8.818], [5.767, 7.697, 8.896], [5.767, 3.838, 8.895], [1.918, 5.768, 10.207], [7.658, 0.073, 10.367], [3.874, 0.072, 10.367], [7.657, 3.771, 10.368], [3.875, 3.772, 10.366], [5.765, 7.662, 12.164], [5.764, 3.873, 12.163], [1.918, 3.748, 12.228], [1.918, 0.094, 12.23], [3.781, 5.768, 12.292], [0.054, 5.767, 12.294], [7.65, 1.922, 12.348], [3.879, 1.922, 12.348], [5.764, 5.768, 14.475], [5.764, 1.922, 14.49], [1.915, 5.767, 14.494], [7.688, 3.828, 14.511], [3.837, 3.828, 14.507], [3.837, 0.016, 14.508], [7.687, 0.016, 14.511], [1.916, 1.922, 14.488], [5.762, 3.867, 16.675], [5.763, 7.671, 16.674], [1.915, 3.831, 16.67], [1.915, 7.706, 16.67], [7.671, 1.922, 16.671], [7.699, 5.768, 16.664], [3.852, 1.922, 16.666], [3.825, 5.769, 16.655], [5.755, 1.922, 18.855], [5.756, 5.769, 18.865], [1.92, 1.922, 18.849], [1.921, 5.768, 18.858], [7.681, 3.847, 18.856], [7.681, 7.689, 18.856], [3.843, 3.85, 18.847], [3.843, 7.687, 18.847], [3.841, 5.769, 21.011], [3.835, 1.922, 21.02], [7.686, 5.769, 21.041], [7.685, 1.923, 21.042], [5.762, 3.845, 21.056], [5.762, 7.694, 21.056], [1.916, 3.846, 21.045], [1.916, 7.692, 21.044]]}}], "notes_on_the_results": {"notes": ["the search could add or remove atoms at the chemical potentials given, as if from a reservoir, and the interface energy includes what that gained; had the two crystals been their only source, with pure elements left over, the same cells would give 1.47 J/m², or less if those elements reacted in turn"]}, "run_times": ["structure search with the learned potential PET-MAD, 2 runs (123 to 150 atoms): 767 to 830 s each on 16 vCPUs (AMD EPYC).", "r²SCAN relaxation in our DFT code (123 atoms): 63 s on 16 vCPUs (AMD EPYC).", "r²SCAN single point in our DFT code (123 atoms): 406 s on 16 vCPUs (AMD EPYC)."]}